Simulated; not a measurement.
{"formula": "La3Al2", "space_group": "Immm", "property": "optical response and colour of a metal", "method": {"name": "r²SCAN", "program": "dft", "known_error": "In our tests on 21 metals, its reflectance near 633 nm missed the measured one by 4 percentage points in the median, but by 19 to 28 in copper, TiN and AuAl₂, and in an earlier test by 38 in VN."}, "notes": ["The spectrum is that of independent particles, without local fields or spin–orbit coupling. The free electrons' damping isn't calculated, but taken as 0.1 eV. The transitions between bands are smeared by 0.1 eV, and their lifetimes, which would smooth peaks and dips, are left out.", "A reflectance is a flat surface's at normal incidence, and the colour is that of its mirror reflection in daylight. They and ε are means over polarisations. The film is free-standing and has that mean ε, and the sunlight is AM1.5G. The sphere is far smaller than the wavelength, and a value for a range is a mean over photon energy.", "r²SCAN misplaces the f levels of La, so the transitions from or to them are unreliable.", "The lowest plasmon is taken as the first energy at which ε₁ rises through zero with an ε₂ under 2, or under 5 if that zero is sharp. The strongest peak of energy loss can lie far higher. Over 8 eV ε₁ often grazes zero, so the plasmon can be many eV wide, and another zero could have counted. Its energy hasn't been tested against measurement."], "structure": {"cell": {"a": 5.215, "b": 7.219, "c": 7.772}, "sites": [["La", "2a", 0, 0, 0], ["La", "4j", 0.5, 0, 0.2997], ["Al", "4h", 0, 0.1846, 0.5]], "relaxed_in": "r²SCAN", "starting_structure": "a calculated one from the Alexandria database"}, "values": {"unscreened_plasma_energy_of_free_electrons_eV": 2.96, "least_unscreened_plasma_energy_over_polarisations_eV": 2.6, "polarisation_of_plasmon_and_onset": "along b", "lowest_plasmon_eV": 11.74, "interband_onset_eV": null, "reflectance_percent": {"450 nm": 59, "550 nm": 62, "633 nm": 59, "650 nm": 58}, "permittivity_at_633_nm": {"ε1": -2.0, "ε2": 25}, "interband_ε2": {"0.5 eV": 53, "0.75 eV": 42, "1 eV": 37, "1.25 eV": 36, "1.5 eV": 29, "2 eV": 24, "3 eV": 11, "5 eV": 6.8}, "plasmonic_quality_−ε1/ε2_at_633_nm": 0.08, "colour_CIELAB": {"L*": 82, "a*": -2, "b*": 1, "C*": 2}, "sunlight_absorbed_by_an_opaque_piece_percent": 39, "daylight_through_a_10_nm_film_percent": 20, "width_of_hyperbolic_range_eV": 0.0, "absorption_of_a_small_sphere_in_water_um2_per_um3": {"400 to 700 nm": 16, "700 to 1350 nm": 4.5}, "mean_interband_ε2_from_800_to_2500_nm": 38}, "ground_state": {"method": "r²SCAN", "program": "dft", "energy_above_hull_meV_per_atom": 10, "magnetic_order": "none"}, "notes_on_the_results": {"notes": ["The free electrons' plasma energy is 2.96 eV (3.0 along a, 3.3 along b and 2.6 along c). The plasmon is given for light polarised along b, where the crystal conducts best. That polarisation's ε₁ first rises through zero at 4.91 eV, but with an ε₂ of 5.5 that is too damped to count as a plasmon. The lowest zero that is sharp, or has little loss, is the plasmon at 11.74 eV.", "For light polarised along b, the ε₂ of the transitions between bands is already over 1 at 0.3 eV, the lowest energy that is looked at, so no onset is given. A clear window, in which it stays under 1 just above the plasmon, is looked for only where the plasmon lies under 5 eV.", "At 633 nm, depending on the polarisation, it reflects 58% along a, 58% along b and 60% along c, a contrast of 2 points.", "The absorption of a small sphere of it in water has no strong, clear peak between 0.5 and 5 eV, but rises to 72 μm² per μm³ by 5 eV. The sphere's plasmon needs ε₁ near −3.5 and a small ε₂.", "From 0.33 eV to 1.93 eV, ε₁ is negative for one polarisation and positive for another, and that is the widest of several such stretches. But to count as hyperbolic it has to be larger in size than ε₂ in both, and no such range is 0.05 eV wide. Within that stretch it comes nearest at 1.02 eV, where ε is 9.7 + 38i along a, −9.4 + 37i along b and 7.9 + 36i along c."]}, "run_times": {"this_property": ["r²SCAN single point with independent-particle optics (5 atoms, 384 k-points, 96-point k-mesh for the optics, 98 bands, k·p interpolation between the k-points): 23 s on 4 vCPUs (AMD EPYC)."]}}